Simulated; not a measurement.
{"formula": "BaTa(BF4)F6", "space_group": "P2/c", "property": "relaxed structure and formation energy", "method": {"name": "r²SCAN", "program": "dft", "known_error": "On oxides and halides in our tests, it missed measured formation enthalpies by 0.07 eV per atom and volumes by 1% on average. Its competing phases and elements may have used any of our builds. Put on one zero, their energies agreed within 0.13 meV per atom in nine of ten, but about one magnetic run in fifty ended in another state."}, "notes": ["The values with spin–orbit coupling rest on a further run, with no atom moved. All the others leave it out.", "The hull is built from a list of measured and predicted phases of these elements, in the same method. Most of those were relaxed by a learned potential and then loosely by DFT, which in a few left the potential's cell as it was.", "In our tests the cohesive energies of 22 transition metals missed by 0.4 eV per atom on average, and a compound carries its elements' errors in proportion.", "A label such as B1 counts that element's sites, in the structure's order.", "The formation energy is relative to bcc Ba, bcc Ta, α-rhombohedral B and F₂ molecules.", "The gap of a halide in r²SCAN is typically 25 to 35% too narrow, by our tests.", "With spin–orbit coupling a gap in r²SCAN is usually too narrow, so it needn't be nearer the real one than the gap without."], "caution": "Some of these results are doubtful; see the notes after them.", "values": {"formation_energy_eV_per_atom": -3.626, "energy_above_hull_meV_per_atom": 0, "cohesive_energy_eV_per_atom": 5.55, "band_gap_eV": 6.66, "gap_is_direct": true, "least_direct_gap_eV": 6.66, "density_g_per_cm3": 4.12, "volume_Å3_per_atom": 16.1, "magnetic_order": "none", "formation_energy_with_spin_orbit_eV_per_atom": -3.625, "band_gap_with_spin_orbit_eV": 6.55, "least_direct_gap_with_spin_orbit_eV": 6.55, "dimensions_of_bonding": 3, "is_polar": false, "nearest_neighbours_Å": {"B–F": 1.39, "Ta–F": 1.86, "Ba–F": 2.65}, "neighbours": {"Ba": "9 F at 2.65 to 2.82 Å", "Ta": "6 F at 1.86 to 1.93 Å [TaF₆ octahedron, angles 87 to 94°]", "B1 and B2": "4 F at 1.39 to 1.40 Å", "F1, F3, F8 and F9": "1 B at 1.39 to 1.40 Å and 1 Ba at 2.65 to 2.69 Å", "F2, F4, F5, F6 and F10": "1 Ta at 1.91 to 1.93 Å and 1 Ba at 2.70 to 2.82 Å", "F7": "1 Ta at 1.86 Å"}, "lowest_mixture_of_other_formulas": [{"formula": "Ba(BF4)2", "space_group": "C2/m", "share_of_atoms": 0.423, "formation_energy_eV_per_atom": -3.502, "structure_is_from": "the Materials Project"}, {"formula": "BaTaF7", "space_group": "Pa-3", "share_of_atoms": 0.346, "formation_energy_eV_per_atom": -3.851, "structure_is_from": "the Materials Project"}, {"formula": "TaF5", "space_group": "C2/m", "share_of_atoms": 0.231, "formation_energy_eV_per_atom": -3.468, "structure_is_from": "the Materials Project"}], "energy_above_that_mixture_meV_per_atom": -11}, "structure": {"cell": {"a": 8.903, "b": 9.073, "c": 10.365, "beta": 91.16}, "sites": [["Ba", "4g", 0.2424, 0.1958, 0.0248], ["Ta", "4g", 0.26, 0.3157, 0.4523], ["B", "2e", 0, 0.9368, 0.25], ["B", "2f", 0.5, 0.948, 0.25], ["F", "4g", 0.0423, 0.0263, 0.1463], ["F", "4g", 0.0469, 0.3088, 0.4763], ["F", "4g", 0.1202, 0.1516, 0.7902], ["F", "4g", 0.2206, 0.3039, 0.2686], ["F", "4g", 0.2519, 0.4737, 0.9334], ["F", "4g", 0.2652, 0.1063, 0.467], ["F", "4g", 0.2943, 0.3458, 0.6283], ["F", "4g", 0.3817, 0.038, 0.2062], ["F", "4g", 0.452, 0.14, 0.8518], ["F", "4g", 0.4708, 0.3141, 0.4198]], "relaxed_in": "r²SCAN", "before_relaxation": {"source": "a guess, made by putting other elements into another crystal's structure, and relaxing or resizing it with learned potentials", "space_group": "P-1", "cell": {"a": 9.111, "b": 9.208, "c": 10.554, "alpha": 90.07, "beta": 90, "gamma": 91.52}, "sites": [["Ba", "2i", 0.2015, 0.2547, 0.0287], ["Ba", "2i", 0.2015, 0.7553, 0.4715], ["Ta", "2i", 0.3015, 0.2565, 0.4495], ["Ta", "2i", 0.3023, 0.7553, 0.0507], ["B", "2i", 0.0623, 0.5007, 0.7497], ["B", "2i", 0.0642, 0.0006, 0.7501], ["F", "2i", 0.0249, 0.0896, 0.1738], ["F", "2i", 0.0249, 0.5976, 0.3206], ["F", "2i", 0.0254, 0.9154, 0.327], ["F", "2i", 0.0291, 0.4084, 0.1814], ["F", "2i", 0.0923, 0.2493, 0.4495], ["F", "2i", 0.0929, 0.7486, 0.049], ["F", "2i", 0.151, 0.5822, 0.6667], ["F", "2i", 0.152, 0.0899, 0.8279], ["F", "2i", 0.1518, 0.4263, 0.8337], ["F", "2i", 0.1549, 0.9176, 0.6736], ["F", "2i", 0.3021, 0.4637, 0.4381], ["F", "2i", 0.3024, 0.5472, 0.0619], ["F", "2i", 0.3019, 0.9628, 0.0567], ["F", "2i", 0.3027, 0.048, 0.4443], ["F", "2i", 0.306, 0.2608, 0.6261], ["F", "2i", 0.3073, 0.2526, 0.2661], ["F", "2i", 0.3069, 0.7582, 0.234], ["F", "2i", 0.3097, 0.7525, 0.8739], ["F", "2i", 0.4863, 0.242, 0.9484], ["F", "2i", 0.4871, 0.7413, 0.5503]]}}, "notes_on_the_results": {"notes": ["DFT reaches this structure both by itself and after a learned potential has taken the relaxation's first steps. No distortion of lower symmetry was looked for, except any that an order of spins or orbitals brings, so the crystal may be unstable against one.", "The crystal's relaxation began in space group P-1 with 52 atoms in the primitive cell, and ended within 0.03 Å of the higher symmetry of space group P2/c.", "Through its 9 F, Ba shares corners with 5 Ta and 4 B. Through its 6 F, Ta shares corners with 5 Ba. Through its 4 F, each B shares corners with 4 Ba.", "No other structure of this formula was found to lie lower.", "No moments survive from a start with parallel spins.", "The band gap is direct, at the zone-boundary point k = (0.5, 0, 0). The valence bands are as high at a point near k = (0.17, 0.5, −0.5), to within 0.01 eV. Here k is in the reciprocal axes of the conventional cell.", "Its band edges weren't searched for again with spin–orbit coupling, so its gap with that may be too wide."]}, "run_times": {"relaxation_and_ground_state": ["The learned potential PET-MAD, first guess at the structure, which DFT may not use (52 atoms): 26 s on 4 vCPUs (Intel Xeon).", "r²SCAN single point, 3 runs (52 atoms): from 10 s (8 k-points) to 20 s (12 k-points, spin-polarised) on 16 vCPUs (AMD EPYC), summing to 49 s.", "r²SCAN relaxation, 3 runs (52 atoms): from 31 s (8 k-points, 8 steps) to 41 s (48 k-points, 2 steps) on 16 vCPUs (AMD EPYC), summing to 1.8 min.", "r²SCAN single point with band energies, 2 runs (52 atoms, 12 k-points): 34 s (bands at 38 k-points) and 40 s (bands at 53 k-points) on 16 vCPUs (AMD EPYC).", "r²SCAN+SOC single point with band energies (52 atoms, 8 k-points, bands at 13 k-points): 37 s on 16 vCPUs (AMD EPYC).", "Together these used 72 vCPU-minutes."]}}